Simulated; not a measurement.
{"formula": "Ni4IrPt3", "space_group": "C2/m", "property": "plasma frequency and Fermi velocity", "method": {"name": "r²SCAN", "program": "The DFT code and BoltzTraP2 26.3.1", "known_error": "In our tests on 28 metals, its plasma frequencies missed the measured ones by 13% in the median and were mostly too high, most of all in the magnets Fe and FeSn, at 1.7 and 2.6 times the measured."}, "notes": ["BoltzTraP2 interpolated the bands from 13118 irreducible k-points. The sums over the Fermi surface are at 300 K, without spin–orbit coupling. The plasma frequency is Drude's, unscreened. All electrons are taken to have one mean free path λ, which isn't calculated. Correlations that make electrons heavier are left out.", "These are the figures of the magnetic order that is given, and can change much with that order.", "The remaining notes are on the crystal's structure and ground state.", "The magnetic orders were compared without spin–orbit coupling, which is strong on Ir, and can change which is lowest.", "r²SCAN can give a metal moments that are too large, or that the real one lacks, and can choose the wrong order."], "structure": {"cell": {"a": 8.112, "b": 3.809, "c": 7.627, "beta": 118.05}, "sites": [["Ni", "4i", 0.2506, 0, 0.8779], ["Ni", "4i", 0.25, 0, 0.3723], ["Ir", "2a", 0, 0, 0], ["Pt", "2c", 0, 0, 0.5], ["Pt", "4i", 0.4984, 0, 0.7523]], "relaxed_in": "r²SCAN", "starting_structure": "a calculated one from the Alexandria database"}, "values": {"plasma_frequency_eV": 5.57, "rms_fermi_velocity_1e5_m_per_s": 3.98, "resistivity_times_mean_free_path_1e-16_ohm_m2": 7.82, "lowest_plasma_frequency_eV": 5.36, "highest_plasma_frequency_eV": 5.69, "resistivity_times_mean_free_path_along_best_axis_1e-16_ohm_m2": 7.56, "resistivity_times_mean_free_path_along_worst_axis_1e-16_ohm_m2": 8.17, "spin_polarisation_of_current_percent": 32}, "ground_state": {"method": "r²SCAN", "program": "dft", "energy_above_hull_meV_per_atom": 33, "magnetic_order": "ferromagnetic"}, "notes_on_the_results": {"notes": ["The plasma frequency is 5.69 eV along c, 5.64 along b and 5.36 normal to the bc plane, with a root mean square of 5.57.", "The resistivity times λ is 7.56 × 10⁻¹⁶ Ω m² normal to the bc plane, 7.75 along c and 8.17 along b, with a harmonic mean of 7.82.", "The mean plasma frequency is 4.53 eV for the majority spin and 3.24 eV for the minority spin, which add in squares. In these sums the two spins have 0.24 and 0.73 states per eV and atom, with root-mean-square velocities of 6.51 and 2.66 × 10⁵ m/s. With one relaxation time, the current's spin polarisation is 32%, in favour of the majority spin."]}, "run_times": {"this_property": ["r²SCAN single point with band energies, 47 runs (8 atoms, 882 k-points, spin-polarised): from 29 s (bands at 202 k-points) to 54 s (bands at 465 k-points) on 16 vCPUs (AMD EPYC), summing to 32 min.", "BoltzTraP2, band interpolation and Boltzmann transport, 3 runs (8 atoms, 17 bands): from 24 s (202 irreducible k-points) to 49 s (1,514 irreducible k-points) on 4 vCPUs (AMD EPYC), summing to 99 s.", "BoltzTraP2, band interpolation and Boltzmann transport, 2 runs (8 atoms, 17 bands): 63 s (4,183 irreducible k-points) and 8.4 min (13,118 irreducible k-points) on 32 vCPUs.", "Together these used 14 vCPU-hours."]}}